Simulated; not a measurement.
{"formula": "USbSe", "space_group": "P4/nmm", "property": "Mössbauer parameters", "of": {"nucleus": "121Sb"}, "method": {"name": "r²SCAN+rVV10", "program": "dft", "known_error": "In our tests its isomer shifts missed 16 measured ones by 0.5 mm/s on average, and its quadrupole couplings missed 83 measured ones of various elements, three of them Sb's, by 10% in the median."}, "notes": ["The parameters are for atoms at rest. Velocities are for the γ ray of 37.13 keV. The coupling is eQVzz, for the ground level's tabulated quadrupole moment Q of −543 mb (Stone, IAEA, INDC(NDS)-0833, 2021).", "The hyperfine field rests on the calculated magnetic order, leaves out its orbital and dipolar parts, and isn't given as a value. At Sb in Pd₂MnSb it was 15% too large (Phys. Rev. C 13, OSTI 7362589).", "The isomer shift is against InSb, from the density at the nucleus by a straight line that is fitted to the measured shifts of 16 sites. In our tests that line put InSb itself at +0.47 mm/s, and not at zero. How well it ranks similar crystals hasn't been tested.", "Spin–orbit coupling is left out, which can move the gradients at and beside U and Sb. In our tests it moved some heavy elements' by next to nothing, and Bi's in Bi₂Se₃ by over half.", "The gradients are those of the magnetic state, whose order, uneven filling of the orbitals or slight distortion can give a site a gradient or an asymmetry that the structure's symmetry forbids.", "The remaining notes are on the crystal's structure and ground state.", "A partly filled 5f shell has several states in r²SCAN, and a calculation can end in one that is up to 0.1 eV per atom above the lowest, with another gap and another ranking of the magnetic orders. In our tests, r²SCAN's volumes for metals with moments on uranium ran from 4% too small to 7% too large.", "DFT can miss strong correlation in the 5f bands of uranium, so the real states at the Fermi level may be quite different.", "r²SCAN+rVV10 can give a metal moments that are too large, or that the real one lacks, and can choose the wrong order."], "caution": "The crystal's structure or ground state is in some doubt; see the notes after the results.", "structure": {"origin_choice": 2, "cell": {"a": 4.19, "c": 8.856}, "sites": [["U", "2c", 0.25, 0.25, 0.2904], ["Sb", "2a", 0.75, 0.25, 0], ["Se", "2c", 0.25, 0.25, 0.6292]], "relaxed_in": "r²SCAN+rVV10", "starting_structure": "a calculated one from the Materials Project"}, "values": {"sites": {"Sb": {"isomer_shift_mm_per_s": -0.69, "quadrupole_coupling_mm_per_s": 16.61, "Vzz_1e21_V_per_m2": -37.9, "asymmetry": 0, "Vzz_axis": "along c", "contact_hyperfine_field_T": null}}}, "ground_state": {"method": "r²SCAN+rVV10", "program": "dft", "energy_above_hull_meV_per_atom": 0, "magnetic_order": "ferromagnetic", "kind_of_order_is_decided_in_this_method": false}, "notes_on_the_results": {"notes": ["At Sb the calculation gives a contact hyperfine field of −11.6 T, counted as positive along the crystal's net spin moment.", "By Löwdin's projections, Sb's valence shell holds 1.58 s and 3.33 p electrons, of which the p orbital along the axis of Vzz holds 1.34 electrons, and the two across it 0.99 each on average. These counts move charge from anions to cations, so they compare only between sites with like neighbours, and to about 0.03 electron. In our tests such counts followed large changes of a gradient, but not always those of about 10%. In a few test crystals an s electron was worth about −19 mm/s of shift, and a p electron +1.", "The remaining notes are on the crystal's structure and ground state.", "The ground state's moments on uranium are the spins alone, without the orbital moments that spin–orbit coupling brings. The real moments on uranium, and their order, may be quite different, and in many such metals they vanish.", "The magnetic order is undecided, since the lowest states are too close to rank with confidence."]}, "run_times": {"this_property": ["r²SCAN+rVV10 single point with electric field gradients, 2 runs (6 atoms, spin-polarised): 39 s (1,210 k-points) and 86 s (2,560 k-points) on 16 vCPUs (AMD EPYC).", "r²SCAN+rVV10 single point (6 atoms, 576 k-points, spin-polarised): 2.5 min on 4 vCPUs (AMD EPYC).", "Together these used 43 vCPU-minutes."]}}